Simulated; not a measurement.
{"formula": "AuVTe4", "space_group": "P2/m", "property": "Bader charges", "method": {"name": "r²SCAN+rVV10, with Bader's analysis of the density", "program": "our DFT code", "known_error": "In our tests on over 100 crystals, our DFT code's and VASP's mean charges of an element differed by 0.01 e in the median, and by about 0.3 e at most, in perchlorates, where our DFT code's match a calculation with all the electrons."}, "notes": ["Sites are numbered by element in the order of the structure's list, and are given only where an element's atoms differ by 0.05 e or more.", "A Bader charge is not an oxidation state: in a salt it's usually smaller, and in an alloy it also counts how the atoms share the space.", "Our own script averages the atoms' charges, and gives any maximum of the density on a bond between two like atoms of a non-metal or metalloid to those atoms.", "Electrons between the atoms, as in an electride, count as an atom's unless the density has a maximum there.", "The values leave out spin–orbit coupling.", "The remaining notes are on the crystal's structure and ground state.", "r²SCAN+rVV10 can give a metal moments that are too large, or that the real one lacks, and can choose the wrong order."], "structure": {"cell": {"a": 5.625, "b": 3.959, "c": 7.486, "beta": 89.15}, "sites": [["Au", "1a", 0, 0, 0], ["V", "1f", 0, 0.5, 0.5], ["Te", "2m", 0.3031, 0, 0.6219], ["Te", "2n", 0.2255, 0.5, 0.169]], "relaxed_in": "r²SCAN+rVV10", "starting_structure": "a calculated one, made by putting other elements into a structure from the Materials Project or the Crystallography Open Database and relaxing it with the learned potential PET-OMat"}, "values": {"mean_charges_e": {"Au": -0.27, "V": 1.15, "Te": -0.22}, "charges_of_unlike_sites_e": {"Te1": -0.38, "Te2": -0.07}, "mean_basin_volumes_Å3": {"Au": 23.7, "V": 12.3, "Te": 32.7}}, "ground_state": {"method": "r²SCAN+rVV10", "program": "our DFT code", "energy_above_hull_meV_per_atom": 34, "magnetic_order": "antiferromagnetic"}, "notes_on_the_results": {"notes": ["The remaining notes are on the crystal's structure and ground state.", "Spin–orbit coupling takes the ground state's density of states at the Fermi level from 0.25 to 0.43 per eV per atom."]}, "run_times": {"this_property": ["Our DFT code, r²SCAN+rVV10 single point with Bader charges (12 atoms, 294 k-points, spin-polarised): 97 s on 16 vCPUs (AMD EPYC)."]}}